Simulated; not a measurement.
{"formula": "Hf2Ti4Au3C3", "space_group": "C2/c", "property": "plasma frequency and Fermi velocity", "method": {"name": "r²SCAN", "program": "The DFT code and BoltzTraP2 26.3.1", "known_error": "In our tests on 28 metals, its plasma frequencies missed the measured ones by 13% in the median and were mostly too high, most of all in the magnets Fe and FeSn, at 1.7 and 2.6 times the measured."}, "notes": ["The sums over the Fermi surface are at 300 K, without spin–orbit coupling. The plasma frequency is Drude's, unscreened. All electrons are taken to have one mean free path λ, which isn't calculated. Correlations that make electrons heavier are left out."], "caution": "Some of these results are doubtful; see the notes after them.", "structure": {"cell": {"a": 9.443, "b": 5.45, "c": 13.954, "beta": 103.1}, "sites": [["Hf", "8f", 0.0473, 0.082, 0.8967], ["Ti", "8f", 0.1105, 0.4133, 0.0807], ["Ti", "8f", 0.225, 0.4179, 0.4193], ["Au", "4e", 0, 0.5098, 0.25], ["Au", "8f", 0.2032, 0.1195, 0.2496], ["C", "4c", 0.25, 0.25, 0], ["C", "8f", 0.0837, 0.2513, 0.4999]], "relaxed_in": "r²SCAN", "starting_structure": "a calculated one from the Open Quantum Materials Database"}, "values": {"plasma_frequency_eV": 2.76, "rms_fermi_velocity_1e5_m_per_s": 2.67, "resistivity_times_mean_free_path_1e-16_ohm_m2": 19.0, "lowest_plasma_frequency_eV": 1.61, "highest_plasma_frequency_eV": 3.24, "resistivity_times_mean_free_path_along_best_axis_1e-16_ohm_m2": 14.3, "resistivity_times_mean_free_path_along_worst_axis_1e-16_ohm_m2": 44.0}, "ground_state": {"method": "r²SCAN", "program": "dft", "energy_above_hull_meV_per_atom": 34, "magnetic_order": "none"}, "notes_on_the_results": {"notes": ["The plasma frequency is 3.24 eV at 2° from a, 3.13 along b and 1.61 at 2° from the normal to the ab plane, with a root mean square of 2.76. On their own k-mesh, these sums have 0.60 states per eV and atom at the Fermi level.", "The resistivity times λ is 14.3 × 10⁻¹⁶ Ω m² at 3° from a, 15.4 along b and 44.0 at 3° from the normal to the ab plane, with a harmonic mean of 19.0.", "A check of the slopes at some points suggests that the interpolation makes the plasma frequency about 5% too low."]}, "run_times": {"this_property": ["r²SCAN single point with band energies, 27 runs (24 atoms, 147 k-points): from 29 s (bands at 70 k-points) to 3.0 min (bands at 897 k-points) on 16 vCPUs, summing to 52 min.", "BoltzTraP2, band interpolation and Boltzmann transport, 4 runs (24 atoms, 10 bands): from 2 s (70 irreducible k-points) to 6 s (1,214 irreducible k-points) on 4 vCPUs (AMD EPYC), summing to 12 s.", "BoltzTraP2, band interpolation and Boltzmann transport, 2 runs (24 atoms, 10 bands): 32 s (3,589 irreducible k-points) and 5.1 min (11,012 irreducible k-points) on 32 vCPUs (Intel Xeon).", "Together these used 17 vCPU-hours."]}}